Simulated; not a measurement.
{"title": "H₂O breaking the Si–C back bond of (*C)₃Si(OH), on 4H-SiC(0001), with one H on each top Si atom", "sort": "cleavage of a back bond", "process": "chemical etching, by neutral molecules or atoms in a vacuum, with no ions, light or solvent", "equation": "(*C)₃Si(OH) + H₂O(g) → (*C)₂Si(OH)₂ + *CH", "notation": "A star marks an atom that is bound to the rest of the solid, a dot a dangling bond, and (g) one molecule or atom in the gas.", "surface": "4H-SiC(0001), with one H on each top Si atom. On the reacting Si atom, OH took the place of H.", "molecules": ["H₂O, water"], "series": [{"series": "A molecule breaks one of a surface atom's bonds (the etchant: H₂O; the surface: 4H-SiC(0001), with one H on each top Si atom; the site: 1; the bond: to *C (a back bond); the atom's end groups: (OH); the atom's bonds to the solid: 3)", "what_changes": "the proton's relay", "here": "none"}, {"series": "A molecule breaks one of a surface atom's bonds (the etchant: H₂O; the proton's relay: none; the surface: 4H-SiC(0001), with one H on each top Si atom; the site: 1; the bond: to *C (a back bond); the atom's bonds to the solid: 3)", "what_changes": "the atom's end groups", "here": "(OH)"}, {"series": "A molecule breaks one of a surface atom's bonds (the etchant: H₂O; the proton's relay: none; the atom's end groups: (OH); the atom's bonds to the solid: 3; the kind of bond: one to the solid)", "what_changes": "the surface and its site, and where an atom has unlike bonds the one that breaks", "here": "4H-SiC(0001), with one H on each top Si atom; site 1; (*C)₃Si(OH); bond to *C (a back bond)"}, {"series": "A molecule breaks one of a surface atom's bonds (the etchant: H₂O; the proton's relay: none; the surface: 4H-SiC(0001), with one H on each top Si atom; the site: 1; the atom's end groups at first: (OH); the kind of bond: one to the solid; the earlier steps' gas: H₂O)", "what_changes": "the number of earlier steps on that atom", "here": "0, (*C)₃Si(OH), bond to *C (a back bond)"}], "method": {"slab": "The slab was cut from the bulk crystal, with 4 bilayers and an H-capped back. The lowest bilayer and its H are held. For this record DFT relaxed all but the 36 held atoms of the slab's 121 (Si₄₈C₄₈H₂₄O), in a periodic cell of 10.65 by 10.65 Å at 120° (0.98 nm²) that is 27.5 Å high. The cell's sides and the held atoms' places were set beforehand, with our DFT code, another plane-wave PAW code.", "dft": "Plane-wave PAW DFT in VASP 6.6.1, with a cutoff of 500 eV, the Γ point alone, Gaussian smearing of 0.01 eV and a dipole correction. Each gas is one molecule in a box, at the same cutoff. The PAW datasets are VASP's C_GW_new, H_GW, O_GW_new and Si, whose projectors are applied in real space on slabs. Structures were converged on r²SCAN+rVV10's own forces, to 0.03 eV/Å unless a doubt says otherwise, by our optimiser, in which a learned potential only chooses the next point. Each energy is then a single point from a fresh start, with its total moment held at a whole number. Where a closed shell on a slab had orbitals that polarise easily, or a narrow gap, a start with opposed moments was tried too, and a triplet if that won, if the gap was narrow or, in r²SCAN+rVV10, if one atom had filled and empty levels close together. A molecule with a small gap was tried at other total moments. Other methods began from r²SCAN+rVV10's moments, and on a slab kept an open shell's total. The lowest state is given, and that search can miss a lower one. The values in HSE06-D3(BJ), rev-vdW-DF2 and RPBE are such single points on r²SCAN+rVV10's structures, and not those methods' own minima or saddles. RPBE has no dispersion term, so can put a state that dispersion binds, as it does a large adsorbed molecule, far too high. Short launches in RPBE start each run, seed its spins, and print the charges of r²SCAN+rVV10's orbitals, which they then hold still. Their energies and forces, of which VASP can warn, aren't used. HSE06's exact exchange is on VASP's coarser grid (PRECFOCK = Fast), which by an estimate puts about 1% of such cases off by 0.02 to 0.05 eV, or over 10% of a small value.", "search": "Paths were searched with the potential PET-MAD (PET-MAD-S 1.6, learned from r²SCAN without spin), with D3(BJ) added. From 3 choices of reacting atoms it relaxed 100 poses with the bonds half made, tried to climb from 6 of them to saddles, and drove the bonds from 10 other starts, and found 15 paths, repeats included. 5 of the lowest paths were then tried in DFT. The record gives one that runs downhill from the gas if there is one, and otherwise the lowest, preferring those without side reactions. Each saddle has a negative curvature in DFT, and was followed down on both sides. A lower path, or another reaction altogether, may exist. Any barrier between the gas and the path's start wasn't searched for in DFT. Beside those counts, a second search from 27 new starts, with another learned potential, offered DFT one further path. The lowest product was also sought by a second search, from new starts.", "clusters": "A value “on a cluster” is the slab's in HSE06-D3(BJ), plus the named method's less HSE06-D3(BJ)'s on C6H26O2Si6, which is cut from each structure around the reacting atoms, with H on its 19 cut bonds. A gas is its own cluster. Those runs are PySCF's, all-electron and scalar-relativistic (X2C), with density fitting and no counterpoise correction. The functionals are in x2c-TZVPPall with added diffuse functions, and the VV10 and rVV10 terms are evaluated on densities that were converged without them. Whatever the cluster leaves out, such as most of a molecule's binding by dispersion, stays the hybrid's. As a test of the cut, the change from r²SCAN+rVV10 to HSE06-D3(BJ) in the barrier differs by 0.04 eV between cluster and slab, or 1% of that value. In six steps of deposition, ωB97M-V's values on a cluster lay a mean 0.07 eV (6%) from its values on the whole slab in our DFT code, mostly binding more, and 0.19 eV (25%) for one adsorption.", "zero_point_terms": "They are harmonic, from the vibrations of 14 atoms at and around the reacting bonds, with all the others held. DFT's are from central differences of 0.03 Å, which soften the turning of an X–H, so that a free H₂'s or HF's reads up to about 200i cm⁻¹. "}, "known_errors": ["Where 17 saddles from the same search were set against experiments, mostly for small molecules on silicon and metals, r²SCAN+rVV10's energy from the gas was off by 0.38 eV on average (70% of their mean size), and too low in 16. Against seven measured activation energies of eliminations from silanes, halodisilanes and germanes in the gas, r²SCAN+rVV10 with zero-point terms was off by 0.18 eV on average (8%), and missed our mark on the changes between like reactions (0.28 eV off, or about 100% of their mean size). On those molecules ωB97M-V (7%) and CCSD(T) (5%) met our marks. The highest step of one atom's removal didn't predict the measured activation energies of eight whole etches of Si and SiO₂, and missed our mark. Three of those, all by halogens or their atoms, had a stage for which no path to a stable product was found, and the other five were off by 0.8 eV on average (about 80%). These checks, and any counts of repeated searches, are from calculations in our DFT code, another code. The quickest 26 of 28 steps that were searched afresh in both codes had the same sort of outcome, though in one a search found only a part of the path. Their r²SCAN+rVV10 barriers and other energies differed by a mean 0.018 eV (under 2%), and by at most 0.05 eV but for two reaction energies (0.13 and 0.28 eV), whose searches probably found different products. The other 2 weren't compared.", "In a random 44 steps with a whole barrier, a harder search from another seed moved that by a mean 0.04 eV (3%), and lowered no highest saddle by over 0.05 eV, but in two it found only a barrier 0.3 or 0.5 eV (5 or 48%) higher. Of eight with a partial or stray path, it lowered one by 1.05 eV (75% of those barriers' mean). Of 11 with no barrier, it gave a saddle in one. ", "Energies are electronic ones, extrapolated to no smearing, with no zero-point, thermal or entropy terms and no spin–orbit coupling. They hold for this slab and coverage, and the slab's size wasn't varied for this case."], "reacting_bonds": {"mechanism_searched": "The reacting Si atom gains OH, and the C atom from which it parts gains H.", "site_and_mechanism": "directly", "bonds_to_form": ["Si85–O122", "C83–H123"], "bonds_to_break": ["O122–H123", "Si85–C83"]}, "outcome": "One saddle was found on the path.", "values": [{"quantity": "barrier", "definition": "The energy of the saddle less that of the path's start.", "eV": {"r²SCAN+rVV10": 3.08, "HSE06-D3(BJ)": 3.11, "rev-vdW-DF2": 3.05, "RPBE": 3.5, "ωB97M-V on a cluster": 3.15}, "agreement": "The slab's 3 methods with dispersion span 0.06 eV, or 2% of r²SCAN+rVV10's value.", "zero_point_term_to_add_eV": {"r²SCAN+rVV10": -0.07}}, {"quantity": "saddle's energy from the gas", "definition": "The energy of the saddle less that of the reactants apart. It's negative where the saddle lies below the gas's level.", "eV": {"r²SCAN+rVV10": 2.69, "HSE06-D3(BJ)": 2.75, "rev-vdW-DF2": 2.69, "RPBE": 3.36, "ωB97M-V on a cluster": 2.8}, "agreement": "The slab's 3 methods with dispersion agree on the sign, and span 0.06 eV, or 2% of r²SCAN+rVV10's value. RPBE, without dispersion, has the same sign as r²SCAN+rVV10.", "zero_point_term_to_add_eV": {"r²SCAN+rVV10": 0.0}}, {"quantity": "reverse barrier", "definition": "The energy of the saddle less that of the path's end.", "eV": {"r²SCAN+rVV10": 1.37, "HSE06-D3(BJ)": 1.31, "rev-vdW-DF2": 1.28, "RPBE": 1.33, "ωB97M-V on a cluster": 1.44}, "agreement": "The slab's 3 methods with dispersion span 0.09 eV, or 7% of r²SCAN+rVV10's value.", "zero_point_term_to_add_eV": {"r²SCAN+rVV10": -0.13}}, {"quantity": "adsorption energy", "definition": "The energy of the path's start less that of the reactants apart. It's negative where the gas binds, before it reacts. Only places near the reacting sites were searched.", "eV": {"r²SCAN+rVV10": -0.39, "HSE06-D3(BJ)": -0.36, "rev-vdW-DF2": -0.36, "RPBE": -0.14, "ωB97M-V on a cluster": -0.34}, "agreement": "The slab's 3 methods with dispersion agree on the sign, and span 0.03 eV, or 8% of r²SCAN+rVV10's value. RPBE, without dispersion, has the same sign as r²SCAN+rVV10.", "zero_point_term_to_add_eV": {"r²SCAN+rVV10": 0.06}}, {"quantity": "reaction energy", "definition": "The energy of the path's end less that of the reactants apart. It's negative where the step releases energy. The product is the minimum in which this path ends, and may not be the lowest.", "eV": {"r²SCAN+rVV10": 1.33, "HSE06-D3(BJ)": 1.43, "rev-vdW-DF2": 1.42, "RPBE": 2.03, "ωB97M-V on a cluster": 1.36}, "agreement": "The slab's 3 methods with dispersion agree on the sign, and span 0.10 eV, or 8% of r²SCAN+rVV10's value. RPBE, without dispersion, has the same sign as r²SCAN+rVV10.", "zero_point_term_to_add_eV": {"r²SCAN+rVV10": 0.13}}], "rate_constants": {"about": "log₁₀ of rates in s⁻¹ over one saddle at one site, by harmonic transition-state theory. Each takes its method's energies, and r²SCAN+rVV10's quantum vibrations of the atoms that the zero-point terms cover, with those under 50 cm⁻¹ raised to that. The spread is that of the methods with dispersion. It isn't the whole error, since tunnelling, other paths, anharmonic motion and the other atoms' entropy are left out. None is given where a barrier is too low for the theory, or from a molecule that the method binds by under 3kT. They haven't been checked against measurements, and aren't rates of growth or etching.", "tables": [{"of": "From the gas over the saddle. It's for a free site and an ideal gas at 1 Torr, and holds while adsorbed molecules mostly desorb again. None is given where they would mostly fill the site.", "rates": [{"celsius": 25, "log10_per_second": {"r²SCAN+rVV10": -43.5, "HSE06-D3(BJ)": -44.4, "rev-vdW-DF2": -43.5, "RPBE": -54.8, "ωB97M-V on a cluster": -45.3}, "spread_in_decades": 1.8}, {"celsius": 250, "log10_per_second": {"r²SCAN+rVV10": -24.2, "HSE06-D3(BJ)": -24.7, "rev-vdW-DF2": -24.2, "RPBE": -30.7, "ωB97M-V on a cluster": -25.3}, "spread_in_decades": 1.1}, {"celsius": 600, "log10_per_second": {"r²SCAN+rVV10": -13.9, "HSE06-D3(BJ)": -14.2, "rev-vdW-DF2": -13.9, "RPBE": -17.7, "ωB97M-V on a cluster": -14.5}, "spread_in_decades": 0.6}]}, {"of": "From the path's start over the saddle. The molecule can desorb instead, so this doesn't rank gases by how readily they react.", "rates": [{"celsius": 25, "log10_per_second": {"r²SCAN+rVV10": -40.2, "HSE06-D3(BJ)": -40.6, "rev-vdW-DF2": -39.7, "RPBE": null, "ωB97M-V on a cluster": -41.2}, "spread_in_decades": 1.5}, {"celsius": 250, "log10_per_second": {"r²SCAN+rVV10": -18.6, "HSE06-D3(BJ)": -18.8, "rev-vdW-DF2": -18.3, "RPBE": null, "ωB97M-V on a cluster": -19.2}, "spread_in_decades": 0.9}, {"celsius": 600, "log10_per_second": {"r²SCAN+rVV10": -7.1, "HSE06-D3(BJ)": -7.3, "rev-vdW-DF2": -7.0, "RPBE": null, "ωB97M-V on a cluster": -7.5}, "spread_in_decades": 0.5}]}, {"of": "Backwards from the path's end over the saddle.", "rates": [{"celsius": 25, "log10_per_second": {"r²SCAN+rVV10": -8.4, "HSE06-D3(BJ)": -7.5, "rev-vdW-DF2": -6.9, "RPBE": -7.9, "ωB97M-V on a cluster": -9.7}, "spread_in_decades": 2.8}, {"celsius": 250, "log10_per_second": {"r²SCAN+rVV10": 0.6, "HSE06-D3(BJ)": 1.1, "rev-vdW-DF2": 1.5, "RPBE": 0.9, "ωB97M-V on a cluster": -0.1}, "spread_in_decades": 1.6}, {"celsius": 600, "log10_per_second": {"r²SCAN+rVV10": 5.5, "HSE06-D3(BJ)": 5.8, "rev-vdW-DF2": 6.0, "RPBE": 5.7, "ωB97M-V on a cluster": 5.0}, "spread_in_decades": 1.0}]}]}, "notes": ["A separate search over sites and conformers found no product of this equation alone that lies more than 0.05 eV below this path's."], "states": {"about": "All of these are r²SCAN+rVV10's, unless a key names another method. An atom's number is its place in the cell, and a bonded neighbour is any atom within about 1.3 times the sum of the covalent radii, which at a saddle can be a mere contact. Energies count from the surface before the step, with any arriving gas far away. An imaginary wavenumber is from DFT's curvature along a direction that the optimiser's model gave, so its size is roughly a lower limit. Stiff vibrations are the harmonic ones above 1300 cm⁻¹, of the atoms around the reacting bonds alone. A slab's gap and edges are those of the whole thin slab at its k-points, surface states and underside included, so they aren't the material's own. Where a molecule has no bound empty level, its LUMO is a state of its box. The dipole is the whole cell's, and is positive where its positive end is on top. Bader's charges are from VASP's smooth valence density, in basins that critic2 found, and in tests lay up to 0.23 e from those of our DFT code (about 6% of Si's, and 10% of H's). ", "in_order": [{"state": "the surface before the step", "is": "a minimum", "lengths_Å": {"Si85–C83": 1.87}, "stiff_vibrations_per_cm": [2194, 2200, 3819], "bonded_neighbours_Å": {"C83": "Si85 1.87, Si95 1.88, Si86 1.88, Si71 1.89", "Si85": "O120 1.65, C83 1.87, C73 1.88, C82 1.88"}, "bader_charges_e": {"C83": -2.75, "Si85": 2.9}, "gap_eV": {"r²SCAN+rVV10": 2.82, "HSE06-D3(BJ)": 3.42}, "band_edges_from_the_vacuum_eV": {"r²SCAN+rVV10": {"highest_filled": -6.02, "lowest_empty": -3.2}, "HSE06-D3(BJ)": {"highest_filled": -6.41, "lowest_empty": -2.99}}, "dipole_e_Å": -0.98}, {"state": "the arriving gas", "is": "a molecule of H₂O", "lengths_Å": {"O122–H123": 0.96}, "stiff_vibrations_per_cm": [1629, 3778, 3882], "bonded_neighbours_Å": {"O122": "H123 0.96, H124 0.96", "H123": "O122 0.96"}, "bader_charges_e": {"O122": -1.25, "H123": 0.62}, "homo_lumo_gap_eV": {"r²SCAN+rVV10": 7.19, "HSE06-D3(BJ)": 7.95}}, {"state": "the path's start", "is": "a minimum", "energy_eV": -0.39, "lengths_Å": {"Si85–O122": 4.01, "C83–H123": 3.99, "O122–H123": 0.96, "Si85–C83": 1.88}, "stiff_vibrations_per_cm": [1619, 2158, 2170, 3418, 3751, 3849], "bonded_neighbours_Å": {"C83": "Si95 1.88, Si86 1.88, Si85 1.88, Si71 1.90", "Si85": "O120 1.62, C73 1.88, C83 1.88, C82 1.88", "O122": "H124 0.96, H123 0.96", "H123": "O122 0.96"}, "bader_charges_e": {"C83": -2.76, "Si85": 2.91, "O122": -1.25, "H123": 0.65, "sum over the atoms from the gas": 0.02}, "gap_eV": {"r²SCAN+rVV10": 2.82, "HSE06-D3(BJ)": 3.42}, "dipole_e_Å": -0.8}, {"state": "the saddle", "is": "a saddle", "energy_eV": 2.69, "lengths_Å": {"Si85–O122": 1.79, "C83–H123": 1.36, "O122–H123": 1.18, "Si85–C83": 2.38}, "angles_deg": {"H123–O122–Si85": 80, "C83–Si85–O122": 71, "O122–H123–C83": 151, "Si85–C83–H123": 55}, "imaginary_wavenumber_per_cm": 1030, "stiff_vibrations_per_cm": [1693, 2139, 2187, 3737, 3787], "bonded_neighbours_Å": {"C83": "H123 1.36, Si86 1.88, Si95 1.88, Si71 1.89, Si85 2.38", "Si85": "O120 1.71, O122 1.79, C82 1.86, C73 1.87, C83 2.38", "O122": "H124 0.97, H123 1.18, Si85 1.79", "H123": "O122 1.18, C83 1.36"}, "bader_charges_e": {"C83": -2.57, "Si85": 2.88, "O122": -1.39, "H123": 0.5, "sum over the atoms from the gas": -0.23}, "gap_eV": {"r²SCAN+rVV10": 2.78, "HSE06-D3(BJ)": 3.37}, "dipole_e_Å": -0.72}, {"state": "the path's end", "is": "a minimum", "energy_eV": 1.33, "lengths_Å": {"Si85–O122": 1.66, "C83–H123": 1.08, "O122–H123": 2.12, "Si85–C83": 2.93}, "stiff_vibrations_per_cm": [2215, 2221, 3204, 3792, 3847], "bonded_neighbours_Å": {"C83": "H123 1.08, Si71 1.85, Si95 1.86, Si86 1.86", "Si85": "O122 1.66, O120 1.66, C73 1.91, C82 1.91", "O122": "H124 0.96, Si85 1.66", "H123": "C83 1.08"}, "bader_charges_e": {"C83": -2.01, "Si85": 2.96, "O122": -1.46, "H123": -0.1, "sum over the atoms from the gas": -0.89}, "gap_eV": {"r²SCAN+rVV10": 2.78, "HSE06-D3(BJ)": 3.38}, "dipole_e_Å": -0.91}]}, "structures": {"about": "Positions in Å of the reacting groups and the atoms that hold them, with the vacuum along +z. The minima and saddles are r²SCAN+rVV10's. The slab is periodic in its plane, so two bonded atoms may be printed a cell apart.", "the path's start": "Si71 -3.55 6.15 12.76; C73 -0.89 4.61 14.66; C82 -3.55 3.08 14.66; C83 -3.55 6.15 14.66; Si85 -2.66 4.61 15.29; Si86 -2.66 7.69 15.26; Si95 -5.33 6.15 15.25; O120 -2.58 4.56 16.91; O122 -3.67 6.11 18.88; H123 -4.16 6.87 18.53; H124 -2.91 6.49 19.34", "the saddle": "Si71 -3.55 6.15 12.82; C73 -0.86 4.59 14.73; C82 -3.55 3.03 14.72; C83 -3.59 6.22 14.71; Si85 -2.49 4.30 15.59; Si86 -2.66 7.76 15.22; Si95 -5.40 6.19 15.23; O120 -1.78 3.36 16.84; O122 -3.20 5.24 16.93; H123 -3.40 5.97 16.03; H124 -2.59 5.43 17.65", "the path's end": "Si71 -3.59 6.21 12.69; C73 -0.86 4.54 14.81; C82 -3.50 3.02 14.81; C83 -3.66 6.33 14.54; Si85 -2.35 4.09 15.90; Si86 -2.67 7.73 15.26; Si95 -5.36 6.18 15.26; O120 -1.88 3.28 17.27; O122 -3.02 5.30 16.81; H123 -3.13 5.40 14.70; H124 -2.89 5.09 17.75"}, "notes_on_the_results": {"doubts": ["It ends on a hexagonally stacked bilayer, which is one of this polytype's two sorts of terrace."]}, "run_times": ["relaxations with the learned potential PET-MAD and D3(BJ) (121 atoms): 88 s on 8 vCPUs (AMD EPYC).", "search for the step's paths with the learned potential PET-MAD and D3(BJ) (124 atoms): 1,940 s on 16 vCPUs (AMD EPYC).", "starts for a second search with the learned potential PET-MAD and D3(BJ) (124 atoms): 428 s on 8 vCPUs (AMD EPYC).", "searches for saddles and their ends with a learned potential, and not DFT (124 atoms): 44 s on one shared H100.", "single points on a second search's paths with the learned potential PET-MAD and D3(BJ) (124 atoms): 36 s on 4 vCPUs (Intel Xeon).", "search for the lowest product with the learned potential PET-MAD and D3(BJ) (124 atoms): 429 s on 16 vCPUs (AMD EPYC).", "first guesses at the step's saddles with the learned potential PET-MAD and D3(BJ) (124 atoms): 291 s on 16 vCPUs (Intel Xeon).", "relaxations with a learned potential, and not DFT (124 atoms): 44 s on one shared H100.", "checks of the proposed structures with the learned potential PET-MAD and D3(BJ) (124 atoms): 30 s on 8 vCPUs (AMD EPYC).", "single points of a molecule or a capped cluster in HSE06-D3(BJ), ωB97M-V, r²SCAN+rVV10, in a triple-zeta basis, in PySCF, 4 runs (37 to 40 atoms): 394 to 467 s each on 16 vCPUs (AMD EPYC, Intel Xeon).", "single points of a molecule or a capped cluster in HSE06-D3(BJ), ωB97M-V, r²SCAN+rVV10, in a triple-zeta basis, in PySCF (3 atoms): 12 s on 8 vCPUs (AMD EPYC)."]}